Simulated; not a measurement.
{"formula": "Ba3BiO3Cl3", "space_group": "Pnma", "property": "large polarons", "method": {"name": "r²SCAN+rVV10, by Fröhlich's model and Feynman's solution of it, from the band masses, the Born charges and the vibrations at Γ, with the response to a field in r²SCAN", "program": "dft", "known_error": "In our tests on six simple semiconductors and halides, the electrons' coupling lay within 20% of the value that follows from measurements in five (listed by Devreese, arXiv:cond-mat/0004497) and was half of it in CuCl (whose measured phonon we took from memory), and holes, edges of d or f bands and compounds of Pb, Bi or Po weren't tested."}, "notes": ["Spin–orbit coupling is left out. Where an edge is made of the levels of Bi, other than s levels, it can change that carrier's mass severalfold, and the other values change with the mass.", "Masses are in electron masses, at the polar phonons' energy from each band edge, and α is the Fröhlich coupling. The model leaves out short-range forces, which can trap a carrier whatever its α.", "Here k is in the reciprocal vectors of the cell that is given.", "The remaining notes are on the crystal's structure and ground state.", "Without spin–orbit coupling, a wide gap in r²SCAN+rVV10 of an oxide of Bi is typically within about 10% of the measured edge of absorption.", "With spin–orbit coupling a gap in r²SCAN+rVV10 is usually too narrow, so it needn't be nearer the real one than the gap without."], "caution": "Some of these results are doubtful; see the notes after them.", "structure": {"cell": {"a": 7.008, "b": 12.008, "c": 11.963}, "sites": [["Ba", "4c", 0.1479, 0.25, 0.0244], ["Ba", "8d", 0.1714, 0.0685, 0.3884], ["Bi", "4c", 0.0962, 0.25, 0.6309], ["O", "4c", 0.2839, 0.25, 0.4985], ["O", "8d", 0.0712, 0.6277, 0.4444], ["Cl", "4c", 0.4143, 0.25, 0.234], ["Cl", "8d", 0.1135, 0.5061, 0.135]], "relaxed_in": "r²SCAN+rVV10", "starting_structure": "a measured one from the Crystallography Open Database"}, "values": {"electron_frohlich_coupling": null, "electron_polaron_binding_meV": null, "electron_polaron_mass_m_e": null, "hole_frohlich_coupling": 16.9, "hole_polaron_binding_meV": null, "hole_polaron_mass_m_e": null, "mean_longitudinal_polar_phonon_meV": 34}, "ground_state": {"method": "r²SCAN+rVV10", "program": "dft", "energy_above_hull_meV_per_atom": 0, "magnetic_order": "none"}, "notes_on_the_results": {"notes": ["ε∞ is 3.33 and ε₀ is 9.18, and 1/ε∞ − 1/ε₀, as a mean over directions, is 0.190. The longitudinal polar modes that screen most lie between 16 and 70 meV. One mean stands for them only roughly.", "Electrons, at Γ: the conductivity mass is 6.1, and α uses ⟨√m⟩² = 8.7. Summed over the polar modes, α is 11.71, and with a mean phonon of 33 meV the length √(ħ/2mω) is 3.6 Å. The polaron is bound by 583 meV, and its mass is 2900. With the band's anisotropy, the coupling adds to the polaron's mass, to first order, as α = 17.69 would in a round band. By direction and band, the masses run from about 2.5 to 50 or more, so one mass stands for them only roughly. The polaron's binding and mass are unsure, since so strongly coupled a carrier may well trap itself and hop, which a large polaron's model doesn't describe. None of these numbers for the electrons counts as a value, since in r²SCAN+rVV10 another valley at the zone-boundary point k = (0, 0.5, 0.5), or a flat stretch of the band, lies within 0.05 eV of their edge, and the model leaves that out.", "Holes, at a point near k = (0.39, 0.06, 0.06): the conductivity mass is 11, and α uses ⟨√m⟩² = 18. Summed over the polar modes, α is 16.88, and with a mean phonon of 33 meV the length √(ħ/2mω) is 2.5 Å. The polaron is bound by 1110 meV, and its mass is 15000. By direction and band, the masses run from about 8.0 to 30 or more, so one mass stands for them only roughly. The polaron's binding and mass count as no value, since so strongly coupled a carrier may well trap itself and hop, which a large polaron's model doesn't describe.", "Each band within 0.12 eV of an edge is calculated out to 0.4 Å⁻¹ from it, and interpolated smoothly between the calculated directions. The conductivity mass is from the carriers' mean squared speed in those bands, by Boltzmann's weights. Their kT is set to two fifths of the phonons' energy, so that a parabolic band's current would be carried at that energy.", "For the coupling and the range of masses, a band is taken as a parabola in each direction, which understates α and the polaron's mass where it flattens further out. Where it doesn't reach the phonons' energy, the parabola is fitted where it comes nearest to that, and is rough. In the coupling, a split-off band counts by its Boltzmann factor at 300 K, or is left out if it's over 0.04 eV away and flat in some direction. A polaron's mass is the conductivity mass times the factor that Feynman's whole solution gives for the ellipsoid that best fits its band.", "The remaining notes are on the crystal's structure and ground state.", "The ground state's band edges weren't searched for again with spin–orbit coupling, so its gap with that may be too wide."]}, "run_times": {"this_property": ["r²SCAN+rVV10 finite-difference Γ-point phonons with their ground state (40 atoms, 12 k-points): 8.9 min on 16 vCPUs (Intel Xeon).", "r²SCAN DFPT permittivity and Born charges with their ground state (40 atoms, 12 k-points, further k-points of its own for the field's response): 66 s on 16 vCPUs (AMD EPYC).", "r²SCAN+rVV10 single point with band energies, 5 runs (40 atoms, 12 k-points): from 8 s (bands at 1 k-point) to 3.6 min (bands at 393 k-points) on 16 vCPUs, summing to 5.0 min.", "Together these used 4.0 vCPU-hours."]}}